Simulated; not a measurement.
{"formula": "C11H15BO3", "space_group": "P-1", "property": "spin–orbit splittings at the band edges", "method": {"name": "r²SCAN with spin–orbit coupling", "program": "dft", "known_error": "In our tests on 11 semiconductors with no atom heavier than tellurium, r²SCAN's split-off energies were typically 5% under the measured ones (in Carrier and Wei, arXiv:cond-mat/0403409), while its gaps are usually too narrow, and its spin splittings have had only one test against measurement (Sakano et al., arXiv:1205.3005)."}, "notes": ["The bands, and so the gap, were made self-consistent with spin–orbit coupling, with no atom moved.", "The crystal has an inversion, which with time reversal keeps every level twofold, so no band's spins are split.", "Coordinates of k are in the reciprocal axes of the conventional cell.", "The remaining notes are on the crystal's structure and ground state.", "In a crystal of molecules, the gap in r²SCAN+rVV10 was typically 35 to 45% narrower than by G₀W₀ in our tests."], "values": {"r²SCAN_gap_without_the_coupling_eV": 3.28, "r²SCAN_gap_with_the_coupling_eV": 3.28, "valence_top_at": "near k = (−0.17, 0.33, 0.33)", "conduction_bottom_at": "zone-boundary point k = (0, 0.5, −0.5)", "valence_spin_splitting_meV": 0, "valence_spin_splitting_coefficient_α_eV_Å": 0, "conduction_spin_splitting_meV": 0, "conduction_spin_splitting_coefficient_α_eV_Å": 0}, "structure": {"cell": {"a": 6.931, "b": 7.729, "c": 10.366, "alpha": 97.26, "beta": 94.43, "gamma": 107.62}, "sites": [["C", "2i", 0.0141, 0.089, 0.2633], ["C", "2i", -0.0092, 0.197, 0.6678], ["C", "2i", 0.0788, 0.0532, 0.6691], ["C", "2i", 0.0535, 0.3541, 0.5984], ["C", "2i", 0.1283, 0.3418, 0.0734], ["C", "2i", 0.1813, 0.8104, 0.2679], ["C", "2i", 0.1854, 0.0972, 0.1982], ["C", "2i", 0.268, 0.9538, 0.2019], ["C", "2i", 0.2862, 0.2634, 0.1342], ["C", "2i", 0.409, 0.2145, 0.0266], ["C", "2i", 0.4331, 0.4085, 0.2425], ["H", "2i", -0.0428, 0.4444, 0.6072], ["H", "2i", 0.0513, 0.8003, 0.736], ["H", "2i", 0.0176, 0.2384, -0.0001], ["H", "2i", 0.0453, 0.3934, 0.1463], ["H", "2i", 0.2049, 0.4571, 0.0251], ["H", "2i", 0.2502, 0.7024, 0.2726], ["H", "2i", 0.3139, 0.1005, 0.9527], ["H", "2i", 0.3521, 0.448, 0.3218], ["H", "2i", 0.4021, 0.9544, 0.155], ["H", "2i", 0.3294, 0.2612, 0.5296], ["H", "2i", 0.4227, 0.8598, 0.5589], ["H", "2i", 0.4678, 0.3333, 0.9774], ["H", "2i", 0.4518, 0.645, 0.7152], ["H", "2i", 0.5112, 0.532, 0.2025], ["H", "2i", 0.4599, 0.8213, 0.9339], ["B", "2i", 0.2677, 0.0298, 0.6], ["O", "2i", 0.1955, 0.3936, 0.5321], ["O", "2i", 0.3098, 0.8705, 0.6078], ["O", "2i", 0.3869, 0.1587, 0.5363]], "relaxed_in": "r²SCAN+rVV10", "starting_structure": "a measured one from the Crystallography Open Database"}, "ground_state": {"method": "r²SCAN+rVV10", "program": "dft", "energy_above_hull_meV_per_atom": 143, "magnetic_order": "none"}, "notes_on_the_results": {"notes": ["Without the coupling, neither edge is a threefold level that lies clear of the other bands, so no split-off energy is given.", "The remaining notes are on the crystal's structure and ground state.", "Its volume ends 9% smaller and its cell's c ends 7% shorter than in the measured structure from which it began. The calculation leaves out thermal and zero-point expansion."]}, "run_times": {"this_property": ["r²SCAN single point, 2 runs (60 atoms): 11 s (24 k-points) and 24 s (80 k-points) on 16 vCPUs (Intel Xeon).", "r²SCAN single point with band energies, 3 runs (60 atoms, 24 k-points): from 14 s (bands at 15 k-points) to 38 s (bands at 108 k-points) on 16 vCPUs (Intel Xeon), summing to 79 s.", "r²SCAN+SOC single point with band energies (60 atoms, 24 k-points, with a search for the band edges over many further k-points): 42 s on 16 vCPUs (Intel Xeon).", "Together these used 42 vCPU-minutes."]}}